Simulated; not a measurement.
{"material": "amorphous Ge₂₈Se₄₉Te₂₃", "nominal_atomic_percent": {"Ge": 28.0, "Se": 49.0, "Te": 23.0}, "how_its_cells_were_made": "A learned potential (a NEP) cooled 6 melts of about 100 atoms (starting temperature 1200 K) at 0.7 K/ps, under 0.3 GPa, and another, PET-MAD, annealed them. VASP, in r²SCAN+rVV10 without spin, then relaxed each glass's atoms and volume at 0 K. The melts were cooled under a load, which was chosen to bring six trial glasses near their measured densities. So fast a quench leaves more disorder than a real glass has, and the composition may really crystallise or unmix.", "cell": "Number 2 of 6. One cell's values scatter about the glass's.", "atoms_in_the_cell": {"Ge": 28, "Se": 49, "Te": 23}, "structure": {"method": "A learned potential's quench, last relaxed in r²SCAN+rVV10 by our DFT code.", "cubic_cell_side_angstrom": 14.732, "positions_angstrom": {"Ge": [[3.94, 6.35, 0.48], [2.63, 5.56, 6.32], [9.77, 2.65, 11.18], [13.9, 13.04, 7.63], [14.1, 3.0, 1.59], [13.07, 1.4, 13.33], [6.19, 3.17, 10.65], [14.21, 4.71, 5.07], [4.13, 6.24, 11.71], [11.72, 7.15, 5.43], [4.41, 14.11, 2.67], [6.1, 11.4, 10.61], [0.48, 8.23, 5.33], [5.71, 13.41, 7.68], [13.37, 10.81, 11.32], [8.12, 7.64, 5.18], [3.17, 12.0, 8.48], [10.5, 10.16, 3.81], [0.72, 7.7, 11.71], [8.82, 2.52, 8.34], [13.42, 0.73, 4.8], [10.56, 0.76, 6.0], [0.04, 5.57, 14.69], [5.72, 4.86, 5.78], [13.87, 11.75, 3.98], [7.4, 6.94, 1.68], [14.51, 14.21, 11.28], [9.32, 9.59, 10.63]], "Se": [[6.09, 7.35, 6.24], [7.11, 9.43, 9.71], [4.94, 11.24, 7.07], [11.89, 4.77, 5.23], [9.19, 2.71, 6.02], [9.96, 7.46, 11.53], [10.08, 0.89, 9.57], [9.53, 13.77, 7.11], [6.48, 2.26, 8.47], [9.48, 4.43, 9.59], [0.27, 0.05, 9.1], [13.14, 0.96, 0.97], [14.13, 5.85, 12.46], [8.55, 8.61, 0.48], [0.13, 2.6, 3.87], [3.75, 11.15, 10.65], [10.59, 11.21, 1.71], [0.95, 10.13, 3.97], [11.63, 8.14, 3.28], [3.6, 14.35, 8.32], [0.24, 6.48, 3.68], [6.78, 14.56, 5.87], [9.81, 7.28, 6.82], [12.02, 10.26, 13.21], [0.61, 12.05, 11.83], [13.4, 8.06, 6.84], [4.52, 7.89, 13.38], [7.08, 13.32, 9.64], [1.06, 9.22, 13.52], [2.42, 7.93, 6.61], [2.46, 7.07, 10.23], [9.45, 2.23, 1.25], [3.61, 4.95, 4.29], [0.35, 13.75, 4.78], [3.51, 4.26, 12.91], [1.34, 3.62, 0.47], [8.5, 5.96, 3.53], [13.95, 8.76, 10.21], [4.21, 4.82, 7.82], [12.83, 4.97, 1.24], [0.63, 4.42, 7.06], [7.65, 2.25, 12.28], [11.36, 0.45, 3.72], [12.24, 14.27, 12.14], [10.75, 10.03, 8.72], [8.2, 9.9, 4.39], [12.7, 1.43, 6.92], [6.58, 11.42, 12.94], [0.61, 1.3, 12.58]], "Te": [[5.49, 3.53, 1.92], [7.82, 7.47, 12.93], [6.13, 14.7, 0.75], [11.83, 11.59, 5.56], [9.74, 11.27, 12.63], [6.97, 4.95, 0.04], [4.64, 13.0, 13.76], [0.93, 11.05, 7.81], [3.72, 2.52, 11.05], [5.0, 7.9, 2.53], [4.62, 11.7, 3.53], [1.41, 12.06, 1.07], [9.62, 14.67, 14.61], [7.62, 1.96, 2.92], [8.37, 12.89, 1.5], [4.89, 10.35, 1.07], [1.33, 7.72, 0.82], [13.39, 12.04, 1.44], [2.39, 14.61, 1.03], [11.38, 3.39, 13.1], [11.86, 12.14, 9.62], [6.4, 5.79, 10.49], [4.66, 0.91, 4.77]]}}, "density": {"method": "The volume that VASP's r²SCAN+rVV10 gave after the learned potential's quench.", "known_error": "It was about 4% under the measured density in 32 chalcogenide glasses and films.", "g_per_cm3": 4.59}, "thermal_conductivity": {"method": "Calculated by the harmonic theory of Allen and Feldman, in r²SCAN+rVV10 without spin, by our plane-wave PAW DFT code. That relaxed the cell's atoms again at its volume, to 0.003 eV/Å, and found its force constants by perturbation theory, at 300 eV and Γ. They were interpolated to 4×4×4 wavevectors, with the long-ranged forces of the Born charges. A mode's diffusivity sums its couplings to the others by the heat flux, and we gave that sum's delta function a Gaussian's standard deviation of 0.36 meV, which is four spacings of the lower half of the modes. The modes have Bose–Einstein statistics, and the structure is frozen at every temperature. Anharmonicity, the long free paths of sound waves, any electrons' heat and a film's interfaces are left out.", "known_error": "It usually reads low, and it failed its check on changes. For about 35 chalcogenide glasses and films at room temperature, it gave a median of about 0.75 of the measured value, and 0.6 to 1.15 for eight in ten. Most bulk selenides read about 0.7, as did Ge₂Sb₂Te₅, the best-measured film, while one laboratory's films and two Te-rich glasses mostly read high. It followed the changes among bulk Ge–Ga–Se glasses, but among like tellurides it did worse than assuming none. Other temperatures are unchecked, and many such glasses soften or crystallise below 600 K.", "at_300_k_w_per_m_k": 0.132, "along_x_y_and_z_at_300_k_w_per_m_k": [0.154, 0.122, 0.121], "by_temperature_w_per_m_k": {"100 K": 0.12, "150 K": 0.127, "200 K": 0.13, "250 K": 0.131, "300 K": 0.132, "400 K": 0.133, "500 K": 0.133, "600 K": 0.134}}, "dielectric_response": {"method": "Perturbation theory in r²SCAN+rVV10 by our DFT code, on one shifted k-point, with the ions' part from the harmonic modes at Γ. One soft mode can dominate that part in a cell.", "known_error": "These weren't checked against measurements, and defect levels in a quenched cell's gap can inflate them. In 99 chalcogenide cells the electronic constant was a median 6% above that of a method in VASP, and the static one 9%. In this cell, the program warned that the k-points may be too few for this response.", "electronic_dielectric_constant": 8.67, "static_dielectric_constant": 13.9, "mean_born_charges_e": {"Ge": 2.38, "Se": -1.35, "Te": -0.03}}, "run_times": ["r²SCAN+rVV10 relaxation, perturbation theory with a field and Allen–Feldman sums in our DFT code (100 atoms): 1,315 s on 16 vCPUs (AMD EPYC)."]}